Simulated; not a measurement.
{"formula": "La2Co4GeSi3", "space_group": "P4mm", "property": "relaxed structure and formation energy", "method": {"name": "r²SCAN", "program": "dft", "known_error": "On magnetic metals in our tests, it missed measured formation enthalpies by 0.08 eV per atom and volumes by 2% on average. Its competing phases and elements may have used one too. Put on one zero, their energies agreed within 0.13 meV per atom in nine of ten, but about one magnetic run in fifty ended in another state."}, "notes": ["A learned potential took the relaxation's first steps, and DFT finished it. No distortion of lower symmetry was looked for, except any that an order of spins or orbitals brings, so the crystal may be unstable against one.", "The hull is built from a list of measured and predicted phases of these elements, in the same method. Most of those were relaxed by a learned potential and then loosely by DFT, which in a few left the potential's cell as it was.", "In our tests the cohesive energies of 22 transition metals missed by 0.4 eV per atom on average, and a compound carries its elements' errors in proportion.", "The states at the Fermi level are averaged over about 0.1 eV.", "A label such as La1 counts that element's sites, in the structure's order.", "Our list of phases has no other structure of this formula, so none was compared.", "r²SCAN puts the magnetic metals Cr, Fe and Co too low in energy beside many of their compounds, so one that has been made can seem unstable, most of all where that element is among its competing phases. In our tests, the formation energies of CoSb, Co₂P, Zr₂Co, HfCo₂, FeGe, FeSi and Cr₃Si lay about 0.1 to 0.2 eV per atom above measured ones, but those of Pt's alloys with Cr or Fe (CrPt₃, FePt, FePt₃ and Fe₃Pt) lay about as far below.", "r²SCAN can give a metal moments that are too large, or that the real one lacks, and can choose the wrong order."], "caution": "Some of these results are doubtful; see the notes after them.", "structure": {"cell": {"a": 4.041, "c": 10.096}, "sites": [["La", "1a", 0, 0, 0], ["La", "1b", 0.5, 0.5, 0.4965], ["Co", "2c", 0.5, 0, 0.2481], ["Co", "2c", 0.5, 0, 0.7543], ["Ge", "1a", 0, 0, 0.6359], ["Si", "1a", 0, 0, 0.3529], ["Si", "1b", 0.5, 0.5, 0.1406], ["Si", "1b", 0.5, 0.5, 0.8595]], "relaxed_in": "r²SCAN", "before_relaxation": {"source": "a guess, made by putting other elements into another crystal's structure, and relaxing or resizing it with learned potentials", "space_group": "P4mm", "cell": {"a": 3.985, "c": 10.333}, "sites": [["La", "1a", 0, 0, 0], ["La", "1b", 0.5, 0.5, 0.4942], ["Co", "2c", 0.5, 0, 0.2465], ["Co", "2c", 0.5, 0, 0.7541], ["Ge", "1a", 0, 0, 0.6356], ["Si", "1a", 0, 0, 0.3488], ["Si", "1b", 0.5, 0.5, 0.1416], ["Si", "1b", 0.5, 0.5, 0.8589]]}}, "values": {"formation_energy_eV_per_atom": -0.622, "energy_above_hull_meV_per_atom": 2, "cohesive_energy_eV_per_atom": 5.09, "band_gap_eV": 0.0, "states_at_fermi_level_per_eV_per_atom": 0.59, "unenhanced_sommerfeld_coefficient_mJ_per_K2_per_mol_of_atoms": 1.4, "density_g_per_cm3": 6.75, "volume_Å3_per_atom": 16.48, "magnetic_order": "antiferromagnetic", "kind_of_order_is_decided_in_this_method": true, "net_moment_μB_per_formula_unit": 0.0, "dimensions_of_bonding": 3, "is_polar": true, "nearest_neighbours_Å": {"Co–Si": 2.28, "Co–Ge": 2.35, "La–Ge": 3.18, "La–Si": 3.19}, "neighbours": {"La1": "8 Si at 3.19 Å and 8 Co (4 at 3.20 and 4 at 3.22 Å) [1 more Si at 3.56 Å]", "La2": "4 Ge at 3.18 Å, 4 Si at 3.20 Å and 8 Co (4 at 3.22 and 4 at 3.29 Å) [2 more Si at 3.59 to 3.66 Å]", "Co1": "4 Si (2 at 2.28 and 2 at 2.29 Å), 4 Co at 2.86 Å and 4 La at 3.22 Å", "Co2": "2 Si at 2.28 Å, 2 Ge at 2.35 Å, 4 Co at 2.86 Å and 4 La (2 at 3.20 and 2 at 3.29 Å)", "Ge": "4 Co at 2.35 Å, 1 Si at 2.86 Å and 4 La at 3.18 Å [1 more La at 3.68 Å]", "Si1": "4 Co at 2.28 Å, 1 Ge at 2.86 Å and 4 La at 3.20 Å [1 more La at 3.56 Å]", "Si2 and Si3": "4 Co at 2.28 to 2.29 Å, 1 Si at 2.84 Å and 4 La at 3.19 Å [1 more La at 3.59 to 3.66 Å]"}, "lowest_mixture_of_other_formulas": [{"formula": "LaCo2Si2", "space_group": "I4/mmm", "share_of_atoms": 0.75, "formation_energy_eV_per_atom": -0.653, "structure_is_from": "the Materials Project"}, {"formula": "LaCo2Ge2", "space_group": "I4/mmm", "share_of_atoms": 0.25, "formation_energy_eV_per_atom": -0.537, "structure_is_from": "the Materials Project"}], "energy_above_that_mixture_meV_per_atom": 2}, "notes_on_the_results": {"notes": ["The formation energy is relative to double hcp La, ferromagnetic fcc Co (lower in r²SCAN than its usual form), diamond Ge and diamond Si.", "The relaxed crystal is itself among the listed phases, one built by analogy with a form of Eu₂Co₄GeSi₃.", "In its magnetic order, a distortion strains the crystal by up to 1.2%, which is averaged out in the structure that is given."]}, "run_times": {"relaxation_and_ground_state": ["The learned potential PET-OMat, first guess at the structure, which DFT may not use (10 atoms): 8 s on 4 vCPUs (Intel Xeon).", "r²SCAN single point, 10 runs: from 13 s (10 atoms, 196 k-points, light settings) to 46 s (20 atoms, 98 k-points, spin-polarised, light settings) on 4 vCPUs (AMD EPYC), summing to 5.1 min.", "r²SCAN single point, 10 runs (spin-polarised): from 15 s (20 atoms, 108 k-points, light settings) to 63 s (20 atoms, 288 k-points) on 16 vCPUs (AMD EPYC), summing to 4.5 min.", "r²SCAN relaxation, 5 runs: from 12 s (10 atoms, 256 k-points, 6 steps) to 59 s (20 atoms, 128 k-points, spin-polarised, 6 steps) on 16 vCPUs (AMD EPYC), summing to 3.7 min.", "r²SCAN single point, 4 runs (10 atoms, 196 k-points, spin-polarised, light settings): 79 s to 2.0 min each on 4 vCPUs (AMD EPYC), summing to 6.7 min.", "r²SCAN relaxation, 3 runs (10 atoms, 256 k-points, spin-polarised): from 3.5 min (6 steps) to 6.7 min (4 steps) on 16 vCPUs (AMD EPYC), summing to 16 min.", "r²SCAN relaxation, with its SCF unconverged (10 atoms, 256 k-points, spin-polarised, 1 step): 4.2 min on 16 vCPUs (AMD EPYC).", "r²SCAN single point with band energies (20 atoms, 288 k-points, bands at 150 k-points, spin-polarised): 2.1 min on 16 vCPUs (AMD EPYC).", "Together these used 9.0 vCPU-hours."]}}